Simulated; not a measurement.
{"formula": "Y3Ga5O12", "space_group": "Ia-3d", "property": "relaxed structure and ground state", "method": {"name": "rev-vdW-DF2", "program": "VASP 6.6.1", "in_general": "The crystal is relaxed with density functional theory in VASP, a plane-wave PAW code, using rev-vdW-DF2, a nonlocal van der Waals functional, with spin. DFT starts from a learned potential's guess (PET-MAD or PET-OMat) where that lies near the starting structure, and from the starting structure too where the guess goes far. A few collinear magnetic orders are tried wherever a moment survives, and the relaxation keeps the starting symmetry unless such an order lowers it. All this is at 0 K, for perfectly ordered crystals, without zero-point energy, spin–orbit coupling or a Hubbard U. VASP gives the energies, forces and stresses, and our own optimiser moves the atoms and the cell, with the stress corrected for the finite cutoff."}, "structure": {"cell": {"a": 12.346}, "sites": [["Y", "24c", 0.125, 0, 0.25], ["Ga", "16a", 0, 0, 0], ["Ga", "24d", 0.375, 0, 0.25], ["O", "96h", 0.027, 0.0564, 0.6503]], "relaxed_in": "rev-vdW-DF2", "starting_structure": "a measured one from the Crystallography Open Database", "before_relaxation": {"space_group": "Ia-3d", "cell": {"a": 12.273}, "sites": [["Y", "24c", 0.125, 0, 0.25], ["Ga", "16a", 0, 0, 0], ["Ga", "24d", 0.375, 0, 0.25], ["O", "96h", 0.0274, 0.0546, 0.6493]]}}, "values": {"volume_Å3_per_atom": 11.76, "density_g_per_cm3": 5.7, "formation_energy_eV_per_atom": -2.705, "band_gap_eV": 3.44, "least_direct_gap_eV": 3.44, "magnetic_order": "none"}, "measured": ["Measured at an unlisted temperature: a = 12.273 Å (Nakatsuka et al., Acta Crystallographica B, 1995; COD 2101373). The relaxed volume is 1.8% larger. In the measured cell, the relaxed fractional coordinates put every atom within 0.03 Å of its measured place."], "notes_on_the_results": {"notes": ["Relaxed Y₃Ga₅O₁₂: space group Ia-3d, 80 atoms in the primitive cell, 11.76 Å³ per atom, 5.70 g/cm³", "Neighbours: Y has 8 O (4 at 2.35 and 4 at 2.43 Å). Ga1 has 6 O at 2.01 Å [GaO₆ octahedron, angles 84 to 96°]. Ga2 has 4 O at 1.86 Å [GaO₄ tetrahedron, angles 99 to 115°]. O has 2 Ga at 1.86 and 2.01 Å (126° apart) and 2 Y at 2.35 and 2.43 Å. The shortest Y–Ga distance is 3.09 Å, Ga–Ga 3.45 Å and Y–Y 3.78 Å.", "Formation energy: −2.705 eV per atom, from hcp Y (space group P6_3/mmc), α-Ga (space group Cmce) and O₂ molecules.", "Magnetism: no moments survive from a start with parallel spins.", "Band gap (rev-vdW-DF2): 3.44 eV, direct, at Γ."]}, "run_times": {"this_calculation": ["The learned potential PET-MAD, first guess at the structure, which DFT may not use (80 atoms): 13 s on 4 vCPUs (AMD EPYC).", "VASP, rev-vdW-DF2 single point, 2 runs (80 atoms): 16 min (3×3×3 k-mesh) and 47 min (2×2×2 k-mesh, spin-polarised, light settings) on 32 vCPUs (AMD EPYC).", "The learned potential PET-OMat, finite-difference Hessian to precondition DFT's relaxation (80 atoms): 13 s on 4 vCPUs (Intel Xeon).", "VASP, rev-vdW-DF2 relaxation (80 atoms, 2×2×2 k-mesh, 13 steps): 66 min on 32 vCPUs (AMD EPYC).", "VASP, rev-vdW-DF2 single point with band energies (80 atoms, 3×3×3 k-mesh, bands at 10 k-points): 39 min on 32 vCPUs (AMD EPYC).", "Together these used 90 vCPU-hours."]}}